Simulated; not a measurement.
{"formula": "YbNi5", "space_group": "P6/mmm", "property": "plasma frequency and Fermi velocity", "method": {"name": "r²SCAN", "program": "The DFT code and BoltzTraP2 26.3.1", "known_error": "In our tests on 28 metals, its plasma frequencies missed the measured ones by 13% in the median and were mostly too high, most of all in the magnets Fe and FeSn, at 1.7 and 2.6 times the measured."}, "notes": ["BoltzTraP2 interpolated the bands from 216 irreducible k-points. The sums over the Fermi surface are at 300 K, without spin–orbit coupling. The plasma frequency is Drude's, unscreened. All electrons are taken to have one mean free path λ, which isn't calculated. Correlations that make electrons heavier are left out.", "These are the figures of the magnetic order that is given, and can change much with that order.", "The remaining notes are on the crystal's structure and ground state.", "r²SCAN binds trivalent Yb too weakly, by about 0.6 eV for each Yb atom beyond its usual error, and divalent YbCl₂ by 0.4, in our tests against measurement. It also puts Yb's filled 4f levels too high, which narrows the gap of a compound of divalent Yb or closes it.", "r²SCAN can give a metal moments that are too large, or that the real one lacks, and can choose the wrong order."], "caution": "The crystal's structure or ground state is in some doubt; see the notes after the results.", "structure": {"cell": {"a": 4.832, "c": 3.899}, "sites": [["Yb", "1a", 0, 0, 0], ["Ni", "2c", "1/3", "2/3", 0], ["Ni", "3g", 0.5, 0, 0.5]], "relaxed_in": "r²SCAN", "starting_structure": "a measured one from the Crystallography Open Database"}, "values": {"plasma_frequency_eV": 4.11, "rms_fermi_velocity_1e5_m_per_s": 2.24, "resistivity_times_mean_free_path_1e-16_ohm_m2": 9.7, "lowest_plasma_frequency_eV": 3.93, "highest_plasma_frequency_eV": 4.46, "resistivity_times_mean_free_path_along_best_axis_1e-16_ohm_m2": 8.31, "resistivity_times_mean_free_path_along_worst_axis_1e-16_ohm_m2": 10.6, "spin_polarisation_of_current_percent": 38}, "ground_state": {"method": "r²SCAN", "program": "dft", "energy_above_hull_meV_per_atom": 0, "magnetic_order": "ferromagnetic", "kind_of_order_is_decided_in_this_method": false}, "notes_on_the_results": {"notes": ["The plasma frequency is 3.93 eV in the ab plane and 4.46 along c, with a root mean square of 4.11.", "The resistivity times λ is 10.6 × 10⁻¹⁶ Ω m² in the ab plane and 8.31 along c, with a harmonic mean of 9.70.", "The mean plasma frequency is 3.42 eV for the majority spin and 2.29 eV for the minority spin, which add in squares. In these sums the two spins have 0.16 and 1.54 states per eV and atom, with root-mean-square velocities of 6.11 and 1.31 × 10⁵ m/s. With one relaxation time, the current's spin polarisation is 38%, in favour of the majority spin.", "The remaining notes are on the crystal's structure and ground state.", "The magnetic order is undecided, since the lowest states are too close to rank with confidence.", "Spin–orbit coupling takes the ground state's density of states at the Fermi level from 1.52 to 1.94 per eV per atom. So large a change may come from a sharp peak, and is then unreliable."]}, "run_times": {"this_property": ["r²SCAN single point with band energies (6 atoms, 1,400 k-points, bands at 98 k-points, spin-polarised): 1.8 min on 4 vCPUs (AMD EPYC).", "r²SCAN single point with band energies, 2 runs (6 atoms, 1,400 k-points, spin-polarised): 30 s (bands at 216 k-points) and 43 s (bands at 320 k-points) on 16 vCPUs (AMD EPYC).", "BoltzTraP2, band interpolation and Boltzmann transport, 2 runs (6 atoms, 18 bands): 19 s (216 irreducible k-points) and 20 s (98 irreducible k-points) on 4 vCPUs (AMD EPYC).", "Together these used 29 vCPU-minutes."]}}